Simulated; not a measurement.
{"formula": "Ti2RhPt5", "space_group": "Pbam", "property": "plasma frequency and Fermi velocity", "method": {"name": "r²SCAN", "program": "The DFT code and BoltzTraP2 26.3.1", "known_error": "In our tests on 28 metals, its plasma frequencies missed the measured ones by 13% in the median and were mostly too high, most of all in the magnets Fe and FeSn, at 1.7 and 2.6 times the measured."}, "notes": ["BoltzTraP2 interpolated the bands from 2652 irreducible k-points. The sums over the Fermi surface are at 300 K, without spin–orbit coupling. The plasma frequency is Drude's, unscreened. All electrons are taken to have one mean free path λ, which isn't calculated. Correlations that make electrons heavier are left out."], "structure": {"cell": {"a": 5.527, "b": 11.058, "c": 3.886}, "sites": [["Ti", "4g", 0.2412, 0.1217, 0], ["Rh", "2b", 0, 0, 0.5], ["Pt", "2d", 0, 0.5, 0.5], ["Pt", "4g", 0.2492, 0.8764, 0], ["Pt", "4h", 0.0032, 0.7505, 0.5]], "relaxed_in": "r²SCAN", "starting_structure": "a calculated one from the Alexandria database"}, "values": {"plasma_frequency_eV": 3.3, "rms_fermi_velocity_1e5_m_per_s": 3.63, "resistivity_times_mean_free_path_1e-16_ohm_m2": 19.2, "lowest_plasma_frequency_eV": 3.22, "highest_plasma_frequency_eV": 3.4, "resistivity_times_mean_free_path_along_best_axis_1e-16_ohm_m2": 17.6, "resistivity_times_mean_free_path_along_worst_axis_1e-16_ohm_m2": 20.8}, "ground_state": {"method": "r²SCAN", "program": "dft", "energy_above_hull_meV_per_atom": 0, "magnetic_order": "none"}, "notes_on_the_results": {"notes": ["The plasma frequency is 3.40 eV along a, 3.26 along c and 3.22 along b, with a root mean square of 3.30. On their own k-mesh, these sums have 0.47 states per eV and atom at the Fermi level.", "The resistivity times λ is 17.6 × 10⁻¹⁶ Ω m² along a, 19.6 along c and 20.8 along b, with a harmonic mean of 19.2."]}, "run_times": {"this_property": ["r²SCAN single point with band energies, 13 runs (16 atoms, 180 k-points): from 16 s (bands at 392 k-points) to 87 s (bands at 663 k-points) on 16 vCPUs, summing to 10 min.", "BoltzTraP2, band interpolation and Boltzmann transport, 5 runs (16 atoms, 11 bands): from 3 s (64 irreducible k-points) to 38 s (2,652 irreducible k-points) on 4 vCPUs (AMD EPYC), summing to 61 s.", "Together these used 2.8 vCPU-hours."]}}